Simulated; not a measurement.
{"formula": "ZrFe4Sb", "space_group": "F-43m", "property": "plasma frequency and Fermi velocity", "method": {"name": "r²SCAN", "program": "The DFT code and BoltzTraP2 26.3.1", "known_error": "In our tests on 28 metals, its plasma frequencies missed the measured ones by 13% in the median and were mostly too high, most of all in the magnets Fe and FeSn, at 1.7 and 2.6 times the measured."}, "notes": ["BoltzTraP2 interpolated the bands from 195 irreducible k-points. The sums over the Fermi surface are at 300 K, without spin–orbit coupling. The plasma frequency is Drude's, unscreened. All electrons are taken to have one mean free path λ, which isn't calculated. Correlations that make electrons heavier are left out.", "These are the figures of the magnetic order that is given, and can change much with that order.", "The remaining notes are on the crystal's structure and ground state.", "r²SCAN puts the magnetic metals Cr, Fe and Co too low in energy beside many of their compounds, so one that has been made can seem unstable, most of all where that element is among its competing phases.", "r²SCAN can give a metal moments that are too large, or that the real one lacks, and can choose the wrong order."], "caution": "Some of these results are doubtful; see the notes after them.", "values": {"plasma_frequency_eV": 1.35, "rms_fermi_velocity_1e5_m_per_s": 2.29, "resistivity_times_mean_free_path_1e-16_ohm_m2": 67.4, "spin_polarisation_of_current_percent": -50}, "structure": {"cell": {"a": 7.076}, "sites": [["Zr", "4a", 0, 0, 0], ["Fe", "16e", 0.6257, 0.6257, 0.6257], ["Sb", "4c", 0.25, 0.25, 0.25]], "relaxed_in": "r²SCAN", "starting_structure": "a calculated one from the Alexandria database"}, "ground_state": {"method": "r²SCAN", "program": "dft", "energy_above_hull_meV_per_atom": 130, "magnetic_order": "ferrimagnetic"}, "notes_on_the_results": {"notes": ["The mean plasma frequency is 0.67 eV for the majority spin and 1.17 eV for the minority spin, which add in squares. In these sums the two spins have 0.01 and 0.19 states per eV and atom, with root-mean-square velocities of 4.66 and 2.05 × 10⁵ m/s. With one relaxation time, the current's spin polarisation is 50%, in favour of the minority spin.", "In this method it has few carriers, whose number rests on a slight overlap of the bands, so these figures are only rough."]}, "run_times": {"this_property": ["r²SCAN single point with band energies, 2 runs (6 atoms, 1,024 k-points, spin-polarised): 15 s (bands at 35 k-points) and 37 s (bands at 84 k-points) on 4 vCPUs.", "r²SCAN single point with band energies, 3 runs (6 atoms, 1,024 k-points, spin-polarised): from 21 s (bands at 195 k-points) to 45 s (bands at 320 k-points) on 16 vCPUs (Intel Xeon), summing to 98 s.", "BoltzTraP2, band interpolation and Boltzmann transport, 3 runs (6 atoms): from 5 s (8 bands, 84 irreducible k-points) to 7 s (9 bands, 195 irreducible k-points) on 4 vCPUs (AMD EPYC), summing to 18 s.", "Together these used 31 vCPU-minutes."]}}